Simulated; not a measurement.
{"step": "a step that breaks O154–H268 and forms O153–H268, which the search gave in place of Si–O + HCl → Si–Cl + H–O", "site": "one of the stack's own Si–O bonds", "place": "1.3 Å into the amorphous SiO₂ from interface 1, the Ga face, (0001), of GaN under SiO₂", "stack": "SiO₂ on the polar faces of GaN", "model": "The clean cell has 266 atoms and is 11.5 × 11.5 Å in the plane. It repeats 12 Å of GaN and 13 Å of amorphous SiO₂, with no vacuum. In the plane the GaN has r²SCAN's lattice constant (a = 3.184 Å). The film is one small, fully bonded network of about 2.3 g/cm³, which stands in for the glass. Interface 1 has 12 Ga–O bonds to the film. Interface 2 has seven N–Si and four N–Ga bonds to the film, with four Ga atoms in the film beside it. Both faces' bonding was chosen by counting electrons, to fill every bond and to offset the crystal's polarisation. The cell has one threefold Ga atom and three threefold O atoms. The cell is one of 48 networks that were annealed by switching bonds under a model of springs, with six H atoms on chosen sorts of site. The learned potential PET-MAD relaxed the lowest, and r²SCAN chose among eight for a low energy, a clean gap, a small field in the channel and a usual density. The cell was aged until 47 anneals and pushes with PET-MAD proposed nothing that r²SCAN put 0.01 eV lower. r²SCAN then relaxed its atoms and its period. A real interface has many local structures, and this is only one.", "method": "Plane-wave PAW DFT in our DFT code, with waves that fade out about a cutoff of 510 eV and end at 561, the one k-point (¼, ¼, ¼) and 0.01 eV of Gaussian smearing. A model of springs sketched routes for this step, with its possible partners and the sides from which they meet. PET-MAD and another learned potential followed those, and proposed 1 route. The meta-GGA r²SCAN took a single point at each one's top, and relaxed the ends of each, with all atoms free in a fixed lattice. It ran a climbing-image nudged elastic band of five inner images on 1 of them. The screened hybrid HSE06 then relaxed that route's ends and band again. The values in the double range-separated hybrid HISS are single points on HSE06's structures. The values in r²SCAN+rVV10 and the GGA RPBE are single points on r²SCAN's structures. The periodic images of each stage's fitted dipole are removed by this study's own model of layered dielectrics. Every functional's start, top and end were solved with a search for lower electronic states. This is one step at one site of one model, and another mechanism can be lower. The energies have no vibrations, tunnelling or temperature.", "known_errors": "Against 10 measured activation energies of H₂'s reaction with dangling bonds and of the H's loss, with zero-point terms, HSE06 was 0.35 eV off on average (16% of their size). That missed our marks, but beat predicting no change between like cases. The others' mean misses were: HISS 0.36 eV (17%), r²SCAN 0.39 eV (18%). At the Si and Ge of a channel, its barriers counted from H₂ in the gas were on average 0.33 eV too low (21%), and its energies to free an H atom 0.48 eV too high (18%). Some of the measured barriers count from H₂ dissolved in the oxide, which could move that first error by 0.1 eV (6%) either way. Those are all in Si, SiGe, SiC or SiO₂, and no other material's, passivant's or step's energy was checked. In 162 cases drawn at random, a wider search from another seed found a top over 0.1 eV lower in r²SCAN for 11, by up to 1.05 eV (65% of its barrier). In 124 cases, VASP's r²SCAN barrier on the same structures differed by 0.01 eV on average (0.9%).", "notes": ["The path was begun for the named step, so a more direct one between these ends can be much lower.", "In HSE06 and r²SCAN the step between the relaxed ends differs from its name, as O154–H268 also breaks, O153–Si185 is bonded at both ends, Cl267–H268 is parted at both ends and Si185–Cl267 is parted at both ends.", "In HSE06 and r²SCAN no part of the molecule ends on the bond's own Si185."], "conventions": "The reaction energy is the end's less the start's. Each is this route's own local minimum, with the reactants or the products side by side, and their lowest form can lie well under it. Atoms keep their numbers in the clean stack, but for added ones and the site's own H, which follow those, and z runs across the layers. Each near atom is given in one periodic image, so a bond may cross the cell's edge. An IAO charge is an atom's charge in our DFT code's intrinsic atomic orbitals.", "bonds_in_HSE06": {"broken": ["O154–H268"], "formed": ["O153–H268"]}, "barrier_eV": {"HSE06": 1.1, "HISS": 1.11, "r²SCAN": 1.06, "r²SCAN+rVV10": 1.06, "RPBE": 1.07}, "reverse_barrier_eV": {"HSE06": 1.31, "HISS": 1.37, "r²SCAN": 1.26, "r²SCAN+rVV10": 1.26, "RPBE": 1.24}, "reaction_energy_eV": {"HSE06": -0.2, "HISS": -0.25, "r²SCAN": -0.2, "r²SCAN+rVV10": -0.2, "RPBE": -0.17}, "eV over the neutral site alone and HCl in the gas": {"start": {"HSE06": -1.0, "HISS": -1.14, "r²SCAN": -1.25, "r²SCAN+rVV10": -1.58, "RPBE": -0.4}, "top": {"HSE06": 0.1, "HISS": -0.02, "r²SCAN": -0.19, "r²SCAN+rVV10": -0.52, "RPBE": 0.67}, "end": {"HSE06": -1.2, "HISS": -1.39, "r²SCAN": -1.45, "r²SCAN+rVV10": -1.78, "RPBE": -0.57}}, "agreement_of_the_functionals": {"spread_of_the_barrier": "0.05 eV, or 5% of HSE06's barrier", "all_give_the_reaction_energy_one_sign": true}, "paths": {"HSE06": {"distance_along_it_angstrom": [0.0, 0.7, 1.43, 2.16, 2.89, 3.56, 4.37], "uncorrected_energy_eV": [0.0, 0.12, 0.62, 1.1, 0.64, -0.1, -0.21], "lengths_angstrom": {"O153–H268": [2.0, 2.26, 2.5, 2.03, 1.26, 0.98, 0.97], "O154–H268": [0.99, 0.98, 1.16, 2.0, 2.51, 2.41, 2.16], "Si185–Cl267": [3.63, 3.58, 3.46, 3.47, 3.44, 3.52, 3.53], "Cl267–H268": [2.92, 2.38, 1.66, 1.32, 1.55, 2.19, 2.9]}}, "r²SCAN": {"distance_along_it_angstrom": [0.0, 0.76, 1.41, 2.12, 2.84, 3.49, 4.28], "uncorrected_energy_eV": [0.0, 0.14, 0.59, 1.06, 0.55, -0.09, -0.2], "lengths_angstrom": {"O153–H268": [1.97, 2.28, 2.46, 2.01, 1.22, 0.98, 0.98], "O154–H268": [0.99, 0.99, 1.17, 2.0, 2.47, 2.37, 2.12], "Si185–Cl267": [3.62, 3.58, 3.48, 3.48, 3.45, 3.53, 3.53], "Cl267–H268": [2.9, 2.33, 1.67, 1.33, 1.6, 2.2, 2.9]}}}, "hydrogen's_vibrations_in_r²SCAN": {"moving_atoms_with_all_others_held": ["H268"], "harmonic_modes_per_cm": {"start": [650, 1180, 3203], "top": ["398i", 807, 2303], "end": [448, 1064, 3408]}, "zero_point_energy_to_add_eV": {"barrier": {"H": -0.119, "D": -0.084}, "reverse_barrier": {"H": -0.112, "D": -0.079}, "reaction_energy": {"H": -0.007, "D": -0.005}}}, "rates": {"about": "Estimates as (kT/h) exp(−barrier/kT), with any zero-point term above, and with no entropy or tunnelling. They are for atoms that already lie as at that end, so the supply of a reactant isn't in them. A barrier under 0.15 eV has none, nor has a path with no top between its ends, or an end that is held or that lies over a dip. The isotope ratio is from the harmonic partition functions of the modes above. An error of 0.1 eV is a factor of 18 at 125 °C, and of 6 at 400 °C.", "forward at 125 °C": {"log10_per_second": {"HSE06": 0.5, "HISS": 0.4, "r²SCAN": 1.0, "r²SCAN+rVV10": 1.0, "RPBE": 0.9}, "spread_in_decades": 0.6, "rate_over_that_with_D_for_every_moving_H": 2.9}, "forward at 400 °C": {"log10_per_second": {"HSE06": 5.8, "HISS": 5.7, "r²SCAN": 6.1, "r²SCAN+rVV10": 6.1, "RPBE": 6.0}, "spread_in_decades": 0.4, "rate_over_that_with_D_for_every_moving_H": 2.0}, "reverse at 125 °C": {"log10_per_second": {"HSE06": -2.2, "HISS": -3.0, "r²SCAN": -1.6, "r²SCAN+rVV10": -1.6, "RPBE": -1.4}, "spread_in_decades": 1.6, "rate_over_that_with_D_for_every_moving_H": 3.0}, "reverse at 400 °C": {"log10_per_second": {"HSE06": 4.2, "HISS": 3.7, "r²SCAN": 4.6, "r²SCAN+rVV10": 4.6, "RPBE": 4.7}, "spread_in_decades": 1.0, "rate_over_that_with_D_for_every_moving_H": 2.1}}, "electrons_in_HSE06": {"gap of GaN, eV": 3.21, "start": {"iao_charges": {"Cl267": -0.23, "H268": 0.43, "O153": -0.89, "Si185": 1.78}}, "top": {"iao_charges": {"Cl267": 0.03, "H268": 0.27, "O153": -0.89, "Si185": 1.78}}, "end": {"iao_charges": {"Cl267": -0.26, "H268": 0.43, "O153": -0.74, "Si185": 1.81}}}, "ends_in_HSE06": {"start": [{"atom": "Cl267", "bonds_angstrom": {"Ga136": 2.227}}, {"atom": "H268", "bonds_angstrom": {"O154": 0.986}}, {"atom": "O153", "bonds_angstrom": {"Si185": 1.643, "Ga150": 1.858}, "bond_angles_degrees": [114.9]}, {"atom": "Si185", "bonds_angstrom": {"O238": 1.61, "O243": 1.628, "O228": 1.634, "O153": 1.643}, "bond_angles_degrees": [102.9, 107.1, 110.4, 110.5, 112.9, 113.1]}], "end": [{"atom": "Cl267", "bonds_angstrom": {"Ga136": 2.187}}, {"atom": "H268", "bonds_angstrom": {"O153": 0.974}}, {"atom": "O153", "bonds_angstrom": {"H268": 0.974, "Si185": 1.72, "Ga150": 1.986}, "bond_angles_degrees": [119.0, 119.3, 121.2]}, {"atom": "Si185", "bonds_angstrom": {"O238": 1.583, "O243": 1.605, "O228": 1.61, "O153": 1.72}, "bond_angles_degrees": [98.3, 104.1, 111.4, 111.8, 114.3, 115.4]}]}, "near_atoms_in_HSE06_angstrom": {"start": {"H268": [-0.22, -1.41, 0.1], "Cl267": [0.63, 1.36, -0.27], "O154": [0.61, -1.87, -0.19], "O153": [-1.89, -0.46, -0.43], "Ga142": [0.52, -1.59, -2.21], "Ga136": [-0.35, 1.51, -2.26], "Si178": [1.68, -2.16, 1.13], "N121": [0.96, 0.18, -2.85], "O228": [-1.98, 1.41, 1.57], "Si185": [-2.83, 0.55, 0.46], "O263": [2.77, -0.99, 1.04], "O223": [0.76, -2.03, 2.41], "Ga150": [-2.5, -0.77, -2.16], "Ga137": [2.69, 0.89, -2.17], "N135": [-1.25, -2.18, -2.72], "N129": [-2.11, 1.0, -2.88], "O226": [-0.1, 3.29, 1.89], "O235": [-1.69, -1.73, 2.97], "O266": [2.49, 2.8, 1.45], "Si189": [-1.67, 2.93, 2.03], "O238": [-3.58, 1.61, -0.48], "O243": [-3.91, -0.47, 1.14], "H156": [1.85, 3.98, -0.64], "Ga145": [-3.5, 2.2, -2.2], "Si204": [-5.15, -1.35, 0.55]}, "top, those over 0.1 Å from the start": {"H268": [0.0, 0.0, 0.0], "Cl267": [0.48, 1.24, -0.03], "O154": [0.77, -1.83, -0.28], "O153": [-1.95, -0.32, -0.46], "Ga142": [0.53, -1.64, -2.09], "Ga136": [-0.4, 1.5, -2.35], "Si178": [1.67, -2.15, 1.02], "Si185": [-2.91, 0.63, 0.46], "O238": [-3.66, 1.71, -0.47], "H156": [1.71, 3.81, -0.63]}, "end, those over 0.1 Å from the start": {"H268": [-1.27, -0.95, 0.03], "Cl267": [0.4, 1.41, -0.2], "O153": [-1.99, -0.43, -0.37], "Ga142": [0.56, -1.6, -2.08], "Si178": [1.6, -2.16, 1.01], "O228": [-2.07, 1.44, 1.66], "Si185": [-2.95, 0.64, 0.58]}}, "run_times": ["r²SCAN relaxation in our DFT code (266 atoms): 59 s on 16 vCPUs (AMD EPYC).", "r²SCAN single point with a search for lower states in our DFT code, 4 runs (266 to 268 atoms): 164 to 597 s each on 16 vCPUs (AMD EPYC, Intel Xeon).", "sketches of the reaction's routes from a model of springs: 5 s on 2 vCPUs (AMD EPYC).", "searches for saddles and their ends with a learned potential, and not DFT (268 atoms): 16 s on one shared H100.", "search of the reaction's routes with the learned potential PET-MAD (268 atoms): 963 s on 16 vCPUs (AMD EPYC).", "r²SCAN single point in our DFT code (268 atoms): 133 s on 16 vCPUs (Intel Xeon).", "r²SCAN relaxation of a reaction's end in our DFT code, 2 runs (268 atoms): 208 to 434 s each on 16 vCPUs (AMD EPYC, Intel Xeon).", "r²SCAN elastic band in our DFT code (268 atoms): 1,120 s on 16 vCPUs (AMD EPYC).", "HSE06 relaxation in our DFT code (266 atoms): 371 s on 16 vCPUs (AMD EPYC).", "HSE06 single point with a search for lower states in our DFT code (266 atoms): 41 s on one H200.", "HSE06 relaxation of a reaction's end in our DFT code, 2 runs (268 atoms): 524 to 1,072 s each on 16 vCPUs (Intel Xeon).", "HSE06 elastic band in our DFT code (268 atoms): 2,572 s on 32 vCPUs (Intel Xeon).", "HSE06 single point with a search for lower states in our DFT code, 3 runs (268 atoms): 731 to 901 s each on 32 vCPUs (AMD EPYC).", "HISS single point with a search for lower states in our DFT code, 3 runs (268 atoms): 855 to 949 s each on 32 vCPUs (AMD EPYC).", "HISS single point with a search for lower states in our DFT code (266 atoms): 93 s on one H200.", "RPBE single point with a search for lower states in our DFT code, 4 runs (266 to 268 atoms): 147 to 593 s each on 16 vCPUs (AMD EPYC, Intel Xeon).", "r²SCAN+rVV10 single point with a search for lower states in our DFT code, 4 runs (266 to 268 atoms): 160 to 220 s each on 16 vCPUs (AMD EPYC, Intel Xeon 6975P-C).", "r²SCAN displacements of hydrogen in our DFT code, 3 runs (268 atoms): 207 to 232 s each on 16 vCPUs (AMD EPYC)."]}